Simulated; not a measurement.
{"formula": "Bi3FeO7", "space_group": "P2_1", "property": "lattice thermal conductivity", "of": {"temperature_K": 300}, "method": {"name": "the phonons' Boltzmann equation with three-phonon, four-phonon and isotope scattering but none by spins, and wave-like tunnelling between branches, on forces from r²SCAN+U", "program": "The DFT code, phono3py 4.13 and FourPhonon 1.3, with our own scripts for the force constants", "known_error": "In our test of r²SCAN near 300 K on 44 crystals that are bonded in three dimensions, it lay typically 13% above single crystals' measured values and 50% above polycrystals', and one in ten was off by a factor of 2. None of those was a metal or a magnet, or held hydrogen."}, "notes": ["The crystal is taken as perfectly ordered, and any mixing of its elements on one kind of site, as in a solid solution, would usually lower the conductivity, and greatly if their masses differ widely.", "The conductivity is a mean over directions, for the perfect lattice as it is at 0 K, whether or not that survives to this temperature.", "The forces are those of the antiferromagnetic state that was calculated, at 0 K. Heat that the spins carry is left out, and so is their scattering of phonons. That scattering would lower the lattice's part, above all where the spins are disordered. In our test at 300 K, MnF₂, MnO and MnTe, and NiO and Fe₂O₃ with a U, came out at 0.7 to 1.4 times their measured conductivities, but Cr₂O₃ at 3.4 times.", "The strongest bonds set the cubic forces' share, which says little of a loosely held atom.", "The carriers' medians are weighted by the heat that each mode carries, and that of the free path needn't be the product of the other two. These medians follow whichever modes still carry the heat, so more scattering can raise them.", "Branches are counted from the lowest at each wavevector.", "The phonons' mesh has 343 wavevectors, and a listed mode's share of the heat is that of all its equivalent wavevectors together. The modes nearest Γ also stand for the longer waves that the mesh misses, so their shares, and those of the lowest frequencies, depend on the mesh.", "Tunnelling between branches is in the conductivity, and is left out of the shares of the heat and of the medians.", "The grains' walls are taken to scatter every phonon. The values by axis within one grain have the bulk crystal's tunnelling.", "An element's sites are numbered in the order in which the structure lists them.", "The heat capacity and the diffusivity too are the vibrations' alone.", "Wavevectors q are in the reciprocal axes of the conventional cell.", "The vibrations are calculated without spin–orbit coupling, which can shift them with such heavy atoms.", "The remaining notes are on the crystal's structure and ground state.", "In our tests on oxides, the gap in r²SCAN with a U missed measured ones by 0.5 eV on average, and was about as often too wide as too narrow.", "r²SCAN+U can choose the wrong magnetic order, or give one to a crystal that really has none."], "caution": "Some of these results are doubtful; see the notes after them.", "structure": {"cell": {"a": 6.353, "b": 7.566, "c": 6.683, "beta": 107.32}, "sites": [["Bi", "2a", 0.0103, 0, 0.4937], ["Bi", "2a", 0.4432, 0.7396, 0.4327], ["Bi", "2a", 0.4515, 0.4828, 0.9815], ["Fe", "2a", 0.0138, 0.251, 0.0164], ["O", "2a", 0.0528, 0.2887, 0.308], ["O", "2a", 0.0827, 0.6959, 0.3109], ["O", "2a", 0.109, 0.5005, 0.9503], ["O", "2a", 0.3123, 0.8199, 0.0909], ["O", "2a", 0.3424, 0.2084, 0.0365], ["O", "2a", 0.3481, 0.4963, 0.6493], ["O", "2a", 0.4249, 0.01, 0.6942]], "relaxed_in": "r²SCAN+U (U = 2.5 eV on Fe)", "starting_structure": "a calculated one from the Alexandria database"}, "values": {"conductivity_W_per_m_K": 1.9, "conductivity_by_axis_W_per_m_K": {"a": 1.9, "b": 2.2, "c": 1.6}, "isotopically_pure_conductivity_W_per_m_K": 1.9, "conductivity_in_100_nm_grains_W_per_m_K": 1.4, "conductivity_by_axis_within_one_100_nm_grain_W_per_m_K": {"a": 1.4, "b": 1.7, "c": 1.2}, "frequency_below_which_heat_is_carried_in_100_nm_grains_cm-1": {"50%": 42, "90%": 192}, "percent_of_heat_by_the_lowest_three_branches_in_100_nm_grains": 63, "lattice_thermal_diffusivity_mm2_per_s": 0.76, "isochoric_heat_capacity_MJ_per_m3_K": 2.47, "heat_carriers": {"median_free_path_nm": 28, "median_speed_km_per_s": 2.0, "median_lifetime_ps": 13, "percent_of_heat_capacity_that_carries_half_the_heat": 0.36}, "frequency_below_which_heat_is_carried_cm-1": {"50%": 35, "90%": 142}, "percent_of_heat_by_frequency_cm-1": {"0 to 25": 33, "25 to 50": 39, "50 to 75": 8, "75 to 100": 7, "100 to 125": 3, "125 to 150": 2, "150 to 175": 1, "175 to 200": 1, "200 to 225": 1, "225 to 250": 1, "over 250": 5}, "percent_of_heat_by_branch": {"1": 29, "2": 28, "3": 16, "4": 2, "5": 2, "6": 1, "7 to 66": 22}, "modes_that_carry_the_most_heat": [{"branch": 1, "at": "q = (1/7, 0, 0)", "equivalent_wavevectors": 2, "frequency_cm-1": 18, "speed_km_per_s": 2.5, "lifetime_ps": 67, "percent_of_heat": 4.2}, {"branch": 1, "at": "q = (0, 1/7, 0)", "equivalent_wavevectors": 2, "frequency_cm-1": 14, "speed_km_per_s": 2.3, "lifetime_ps": 83, "percent_of_heat": 3.6}, {"branch": 2, "at": "q = (1/7, 0, 0)", "equivalent_wavevectors": 2, "frequency_cm-1": 19, "speed_km_per_s": 2.3, "lifetime_ps": 64, "percent_of_heat": 3.6}, {"branch": 2, "at": "q = (0, 1/7, 0)", "equivalent_wavevectors": 2, "frequency_cm-1": 18, "speed_km_per_s": 2.6, "lifetime_ps": 56, "percent_of_heat": 3.2}, {"branch": 3, "at": "q = (1/7, 1/7, 0)", "equivalent_wavevectors": 4, "frequency_cm-1": 44, "speed_km_per_s": 3.7, "lifetime_ps": 14, "percent_of_heat": 3.1}, {"branch": 1, "at": "q = (0, 0, 1/7)", "equivalent_wavevectors": 2, "frequency_cm-1": 17, "speed_km_per_s": 2.6, "lifetime_ps": 46, "percent_of_heat": 3.0}, {"branch": 3, "at": "q = (1/7, 0, 0)", "equivalent_wavevectors": 2, "frequency_cm-1": 34, "speed_km_per_s": 3.9, "lifetime_ps": 18, "percent_of_heat": 2.8}, {"branch": 2, "at": "q = (0, 0, 1/7)", "equivalent_wavevectors": 2, "frequency_cm-1": 20, "speed_km_per_s": 2.4, "lifetime_ps": 47, "percent_of_heat": 2.7}], "heat_capacity_weighted_anharmonic_linewidth_percent_of_frequency": 3.5, "cubic_forces_at_classical_thermal_displacements_percent_of_harmonic": 16, "four_phonon_percent_of_heat_carrying_phonons_scattering": 8, "tunnelling_percent_of_conductivity": 21}, "ground_state": {"method": "r²SCAN+U", "program": "dft", "energy_above_hull_meV_per_atom": 63, "magnetic_order": "antiferromagnetic"}, "notes_on_the_results": {"notes": ["The force constants were fitted to the forces in 70 randomly displaced supercells, without the long-range forces of Born charges, which couldn't be calculated.", "The conductivity would be 7% higher without four-phonon scattering, and unchanged in the relaxation-time approximation.", "Our own correction for the longest sound waves, which phono3py's mesh samples poorly, gives 15% of the conductivity.", "Tunnelling isn't calculated again for the mean values without four-phonon scattering, with one isotope of each element and in grains, but is held at 0.39 W/(m K).", "By the fitted force constants, the lowest optical mode at Γ is 51 cm⁻¹, with 94% of its kinetic energy on Bi (65% on Bi1 and 23% on Bi2); and the lowest mode of the waves that double the cell, at q = (1/2, 0, 0), is 41 cm⁻¹, with 84% of its kinetic energy on Bi (39% on Bi1 and 36% on Bi2) and 11% on O.", "A separate calculation of its harmonic spectrum, by frozen waves, found no imaginary mode at its own wavevectors.", "The remaining notes are on the crystal's structure and ground state.", "The crystal's relaxation began in space group C222_1 with 22 atoms in the primitive cell, and didn't keep that symmetry.", "The pattern of the opposed spins is in doubt, since the order that was lowest in rougher runs seems to lack a change of structure by which the ground state gained."]}, "run_times": {"this_property": ["Drawing of randomly displaced supercells: 8 s on 4 vCPUs (AMD EPYC).", "r²SCAN+U single point, 74 runs (spin-polarised): from 88 s (132 atoms, 6 k-points) to 8.3 min (220 atoms, 2×2×2 k-mesh) on 16 vCPUs (AMD EPYC), summing to 3.7 h.", "PBEsol+U single point, 4 runs (spin-polarised): from 27 s (44 atoms, 16 k-points) to 97 s (44 atoms, 96 k-points) on 16 vCPUs (AMD EPYC), summing to 4.6 min.", "PBEsol+U relaxation (44 atoms, 36 k-points, spin-polarised, 10 steps): 3.5 min on 16 vCPUs (AMD EPYC).", "PBEsol+U single point with band energies, 4 runs (22 atoms, 128 k-points, spin-polarised): from 38 s (bands at 15 k-points) to 1.7 min (bands at 245 k-points) on 16 vCPUs (AMD EPYC), summing to 3.7 min.", "phono3py and FourPhonon, phonon Boltzmann transport with three-phonon scattering and randomly sampled four-phonon processes, after a fit of force constants to given forces (22 atoms, 343 three-phonon q-points): 17 min on 16 vCPUs (Intel Xeon).", "Together these used 66 vCPU-hours."]}}